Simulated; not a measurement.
{"formula": "NiMnV2O7", "space_group": "C2", "property": "relaxed structure and formation energy", "method": {"name": "r²SCAN+U (U = 2.4 eV on Ni, 1.7 eV on Mn and 1 eV on V)", "program": "dft", "known_error": "On oxides and halides with a U in our tests, it missed measured formation enthalpies by 0.03 eV per atom and volumes by 1% on average. Its competing phases and elements may have used any of our builds. Put on one zero, their energies agreed within 0.13 meV per atom in nine of ten, but about one magnetic run in fifty ended in another state."}, "notes": ["The hull is built from a list of measured and predicted phases of these elements, in the same method. Most of those were relaxed by a learned potential and then loosely by DFT, which in a few left the potential's cell as it was.", "The energies of the metals with a U, and of O₂, F₂ and Cl₂, each have a shift that is fitted to measured formation enthalpies.", "A label such as O1 counts that element's sites, in the structure's order.", "The formation energy is relative to Ni's fitted energy, Mn's fitted energy, V's fitted energy and O₂'s fitted energy.", "Our list of phases has no other structure of this formula, so none was compared.", "Its gap is called direct or indirect in the zone of the magnetic cell, which is twice as large as the crystal's primitive cell and folds its bands.", "In our tests on oxides, the gap in r²SCAN with a U missed measured ones by 0.5 eV on average, and was about as often too wide as too narrow.", "r²SCAN+U can choose the wrong magnetic order, or give one to a crystal that really has none."], "structure": {"cell": {"a": 6.437, "b": 8.61, "c": 4.966, "beta": 102.45}, "sites": [["Ni", "2a", 0, 0, 0], ["Mn", "2a", 0, 0.371, 0], ["V", "4c", 0.2407, 0.6738, 0.399], ["O", "2b", 0, 0.6416, 0.5], ["O", "4c", 0.0843, 0.1835, 0.2786], ["O", "4c", 0.2084, 0.8427, 0.2259], ["O", "4c", 0.2543, 0.0146, 0.8092]], "relaxed_in": "r²SCAN+U (U = 2.4 eV on Ni, 1.7 eV on Mn and 1 eV on V)", "before_relaxation": {"source": "a calculated one from the Open Quantum Materials Database", "space_group": "C2", "cell": {"a": 6.528, "b": 8.509, "c": 4.877, "beta": 102.29}, "sites": [["Ni", "2a", 0, 0, 0], ["Mn", "2a", 0, 0.3777, 0], ["V", "4c", 0.2389, 0.6706, 0.4037], ["O", "2b", 0, 0.6193, 0.5], ["O", "4c", 0.0842, 0.1871, 0.2719], ["O", "4c", 0.1976, 0.8442, 0.2332], ["O", "4c", 0.2468, 0.0102, 0.8126]]}}, "values": {"formation_energy_eV_per_atom": -2.135, "energy_above_hull_meV_per_atom": 24, "band_gap_eV": 1.58, "gap_is_direct": false, "least_direct_gap_eV": 1.62, "density_g_per_cm3": 4.05, "volume_Å3_per_atom": 12.21, "magnetic_order": "antiferromagnetic", "kind_of_order_is_decided_in_this_method": true, "net_moment_μB_per_formula_unit": 0.0, "dimensions_of_bonding": 3, "is_polar": true, "nearest_neighbours_Å": {"V–O": 1.68, "Ni–O": 2.06, "Mn–O": 2.07}, "neighbours": {"Ni": "6 O (4 at 2.06 and 2 at 2.09 Å)", "Mn": "6 O (2 at 2.07, 2 at 2.12 and 2 at 2.40 Å)", "V": "5 O (4 at 1.68 to 1.75 and 1 at 2.41 Å)", "O1": "2 V at 1.75 Å (162° apart)", "O2": "2 V at 1.75 and 2.41 Å, 1 Ni at 2.09 Å and 1 Mn at 2.12 Å", "O3": "1 V at 1.68 Å, 1 Ni at 2.06 Å (V–O–Ni 147°) and 1 Mn at 2.40 Å", "O4": "1 V at 1.72 Å, 1 Ni at 2.06 Å and 1 Mn at 2.07 Å"}, "shortest_distances_of_other_pairs_Å": {"Ni–Mn": 3.19, "Ni–V": 3.22, "V–V": 3.27, "Mn–V": 3.32}, "lowest_mixture_of_other_formulas": [{"formula": "Ni3V2O8", "space_group": "Cmce", "share_of_atoms": 0.394, "formation_energy_eV_per_atom": -1.895, "structure_is_from": "the Materials Project"}, {"formula": "Mn2V2O7", "space_group": "C2/m", "share_of_atoms": 0.333, "formation_energy_eV_per_atom": -2.33}, {"formula": "MnV2O6", "space_group": "C2/m", "share_of_atoms": 0.273, "formation_energy_eV_per_atom": -2.333, "structure_is_from": "the Materials Project"}], "energy_above_that_mixture_meV_per_atom": 24}, "notes_on_the_results": {"notes": ["DFT reaches this structure both by itself and after a learned potential has taken the relaxation's first steps. No distortion of lower symmetry was looked for, except any that an order of spins or orbitals brings, so the crystal may be unstable against one.", "Through its 6 O, Ni shares edges with 3 Mn and 2 V, and corners with 4 V. Through its 6 O, Mn shares edges with 3 Ni and 2 V, and corners with 4 V. Through its 5 O, V shares edges with 1 Ni, 1 Mn and 1 V, and corners with 2 Ni, 2 Mn and 1 V (V–O–V 162°).", "Occupations of the d shells' natural orbitals, out of 1 for each spin, with U = 1.7 eV on Mn and 2.4 eV on Ni and 1 eV on V: Ni, majority 1.00 × 2, 0.99 × 3 and minority 0.99 × 3, 0.13, 0.12; Mn, majority 0.99 × 3, 0.98, 0.95 and minority 0.10, 0.06, 0.04 × 2, 0.03; V, majority 0.37, 0.36, 0.33, 0.31, 0.28 and minority 0.36, 0.35, 0.33, 0.27, 0.25."]}, "run_times": {"relaxation_and_ground_state": ["The learned potential PET-OMat, first guess at the structure, which DFT may not use (11 atoms): 8 s on 4 vCPUs (AMD EPYC).", "r²SCAN+U single point, 15 runs (spin-polarised): from 6 s (11 atoms, 48 k-points, light settings) to 14 s (22 atoms, 24 k-points, light settings) on 4 vCPUs (AMD EPYC), summing to 2.4 min.", "r²SCAN+U single point, 5 runs (spin-polarised): from 8 s (22 atoms, 32 k-points, light settings) to 28 s (22 atoms, 135 k-points) on 16 vCPUs (AMD EPYC), summing to 76 s.", "r²SCAN+U relaxation, 2 runs (11 atoms, spin-polarised, 7 steps): 13 s (48 k-points) and 14 s (80 k-points) on 16 vCPUs (AMD EPYC).", "r²SCAN+U single point with band energies, 3 runs (22 atoms, 135 k-points, spin-polarised): from 38 s (bands at 31 k-points) to 54 s (bands at 90 k-points) on 16 vCPUs (AMD EPYC), summing to 2.2 min.", "Together these used 74 vCPU-minutes."]}}